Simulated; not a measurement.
{"formula": "Na6MnF12", "space_group": "P-1", "property": "orbital make-up of the electronic states", "method": {"name": "r²SCAN+U (U = 1.7 eV on Mn), with Löwdin's projections of the states", "program": "our DFT code", "known_error": "In our tests on eleven compounds of Cr to Ni, VASP's U, which acts on other orbitals than our DFT code's, gave the d states 1 to 9 points more of the valence edge, in one made the lowest empty state another band's, and moved the d states' centre up by up to 0.4 eV and the anion's p down by up to 0.6 in the five where those were compared, while another choice of orbitals often changes a share by 10 to 60% of itself."}, "notes": ["Our DFT code projects the states on free atoms' orbitals, made orthogonal by Löwdin's method, and our own script averages over energy, so counts and shares are approximate.", "A shell's centre is the mean energy of the middle 80% of its filled states, over all its element's atoms, and its marks are the means around their 10% and 90% points. Its count includes its share of the bonds, so a formally empty shell has one too.", "What a shell has below the lowest energy that is counted, as in the 2s bands of N, O and F, is left out, so its count can be short.", "Energies are from the valence-band top, and states are counted down to −12 eV. A shell may have gaps between its marks, so its centre is a mean and needn't be a level. Weight in a distant band can pull a mark far out, and the centre too.", "The U lowers the filled states of the shell that it acts on and raises the empty ones, so these figures depend on its size.", "The shares of the highest filled and the lowest empty state are means over any states that are degenerate with them. Those within 0.3 eV can differ, since a flatter band nearby can outweigh that state.", "The rest of the states lies in shells that aren't named, such as most elements' outer s, or in no orbital, as between the atoms. Most metals' empty p shells aren't projected on, so their neighbours' counts and shares take in part of that weight.", "The remaining notes are on the crystal's structure and ground state.", "In our tests on five chlorides and bromides, the gap in r²SCAN with a U was up to 1.5 eV too narrow. We have tested no fluoride, whose gap may be several eV too narrow.", "r²SCAN+U can choose the wrong magnetic order, or give one to a crystal that really has none."], "caution": "The crystal's structure or ground state is in some doubt; see the notes after the results.", "structure": {"cell": {"a": 6.28, "b": 6.398, "c": 6.454, "alpha": 101.72, "beta": 93.56, "gamma": 99.99}, "sites": [["Na", "2i", 0.1594, 0.2764, 0.6035], ["Na", "2i", 0.2982, 0.5878, 0.1269], ["Na", "2i", 0.3821, 0.8312, 0.7137], ["Mn", "1a", 0, 0, 0], ["F", "2i", 0.0271, 0.9382, 0.7156], ["F", "2i", 0.0308, 0.2834, 0.9853], ["F", "2i", 0.1309, 0.5656, 0.4408], ["F", "2i", 0.2902, 0.0205, 0.0491], ["F", "2i", 0.4044, 0.5293, 0.8029], ["F", "2i", 0.4757, 0.1453, 0.5954]], "relaxed_in": "r²SCAN+U (U = 1.7 eV on Mn)", "starting_structure": "a calculated one from the Alexandria database"}, "values": {"filled_shells": {"Mn 3d": {"electrons_per_atom": 4.6, "centre_eV": -4.41, "lower_mark_eV": -5.6, "upper_mark_eV": -1.4}, "F 2p": {"electrons_per_atom": 5.6, "centre_eV": -2.26, "lower_mark_eV": -4.4, "upper_mark_eV": -0.5}}, "shares_within_0.3_eV_of_the_valence_band_top_percent": {"F 2p": 98, "the rest": 1}, "shares_within_0.3_eV_of_the_conduction_band_bottom_percent": {"F 2p": 98, "the rest": 2}, "shares_of_the_highest_filled_state_percent": {"F 2p": 99, "the rest": 1}, "shares_of_the_lowest_empty_state_percent": {"F 2p": 98, "the rest": 2}, "other_spins_edge_below_the_valence_band_top_eV": 0.1, "other_spins_edge_above_the_conduction_band_bottom_eV": 2.59, "top_and_bottom_have_opposite_spins": false}, "ground_state": {"method": "r²SCAN+U", "program": "our DFT code", "energy_above_hull_meV_per_atom": 26, "magnetic_order": "ferrimagnetic", "kind_of_order_is_decided_in_this_method": false}, "notes_on_the_results": {"notes": ["The remaining notes are on the crystal's structure and ground state.", "The crystal's relaxation began in space group R-3 with 19 atoms in the primitive cell, and didn't keep that symmetry.", "The magnetic order is undecided, since the lowest states are too close to rank with confidence."]}, "run_times": {"this_property": ["Our DFT code, r²SCAN+U single point with density of states (19 atoms, 5×5×5 k-mesh, 9×9×9 k-mesh for the density of states, spin-polarised): 2.8 min on 16 vCPUs (Intel Xeon)."]}}